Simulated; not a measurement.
{"material": "amorphous C₅₄B₄₆ at 2.424 g/cm³", "family": "covalent amorphous films", "design": {"base": "B", "second": "C", "second_percent": 54, "third": null, "third_percent": 0, "fourth": null, "fourth_percent": 0, "packing": 82}, "nominal_atomic_percent": {"B": 46.0, "C": 54.0}, "method": "One cell of this glass, which learned potentials quenched from the melt and DFT then relaxed. One cell's values scatter about the glass's. Springs hindered gas molecules from forming while it was hot, and where there is Si they also hinder any O from bonding to C or H. The density is an input. So fast a quench leaves far more dangling bonds than a real film has, and the composition may really crystallise or unmix. VASP then calculated the cells in r²SCAN+rVV10 at one k-point, without spin. A cell counts as relaxed if no force is over 0.15 eV/Å. A learned potential proposes how the ions follow a strain or a field, and directions in which it slides are pinned. That can leave one cell's modulus a fifth too high. The moduli are Voigt's averages, an upper bound. Neighbours are counted within 0.4 Å of the sum of their covalent radii but not across four-membered rings, and their means are over the atoms other than hydrogen. The mean bond length averages each kind of bond's median, and leaves out bonds to hydrogen. The formation energy is from the elements' crystals and molecules, whose runs had their own cutoff and k-meshes, with no correction. The electrons' responses are plain r²SCAN's. The spectrum is of independent electrons on a finer mesh, with the empty bands raised by HSE06's shift. The index is at 633 nm, from ε∞ in a finite field, with that spectrum's dispersion. A defect's absorption can pull a cell's index below √ε∞.", "check_against_measurements": {"summary": "Against measurements on deposited films, at their measured densities, this method's mean error, and its root-mean-square error in a change, were: Young's modulus 15% high and 31% (9 cases, and 4 with no value); index 31% high and 76% (10 cases, and 7 with no value); dielectric constant κ 4% low and 23% (13 cases, and 1 with no value). Over amorphous materials of all sorts, they were 1% high and 2% for 50 bond lengths, and 1% high and 13% for 53 coordination numbers. The index did no better than predicting no change. No formation energy or thermal conductivity was compared.", "properties": {"Young's modulus": {"bar": "missed, with an error in a change of 31%, against a bar of 22% and 143% for predicting no change", "least_change_taken_as_resolved": "37%"}, "dielectric constant κ": {"bar": "missed, with an error in a change of 23%, against a bar of 15% and 40% for predicting no change", "least_change_taken_as_resolved": "27%"}, "mean bond length": {"bar": "missed, with an error in a change of 2.7% among films, against a bar of 2% and 22% for predicting no change", "least_change_taken_as_resolved": "4%"}, "mean coordination number": {"bar": "missed, with an error in a change of 13% (15% among films), against a bar of 10% and 69% for predicting no change", "least_change_taken_as_resolved": "17%"}}, "failed": {"refractive index": "an error in a change of 76%, against a bar of 3.5% and 18% for predicting no change"}}, "atoms_in_the_cell": {"B": 46, "C": 54}, "density_g_per_cm3": 2.424, "youngs_modulus_gpa": 291.883, "mean_coordination": 3.68, "mean_bond_length_angstrom": 1.587, "formation_energy_ev_per_atom": 0.378, "pressure_gpa": 1.349, "bulk_modulus_gpa": 206.58, "shear_modulus_gpa": 115.413, "failures": [], "structure_from_the_learned_potential": {"cubic_cell_side_angstrom": 9.225, "positions_angstrom": {"B": [[6.035, 3.37, 5.104], [3.934, 5.002, 0.693], [8.8, 2.237, 4.779], [8.499, 7.215, 8.219], [2.578, 6.026, 5.452], [1.161, 6.465, 0.776], [7.441, 0.078, 6.718], [8.591, 4.569, 7.487], [5.942, 5.835, 1.739], [2.861, 9.054, 6.977], [0.598, 6.784, 3.301], [4.217, 3.134, 6.905], [7.018, 4.47, 3.167], [3.803, 7.265, 1.185], [3.917, 7.881, 6.32], [5.629, 8.474, 1.549], [4.999, 5.473, 5.865], [3.22, 0.046, 4.006], [3.251, 0.011, 8.775], [1.784, 7.313, 7.53], [4.529, 6.833, 7.869], [1.58, 3.962, 4.959], [9.152, 1.943, 1.848], [3.675, 3.791, 4.549], [8.378, 8.133, 1.453], [7.818, 6.84, 3.483], [7.094, 2.595, 8.361], [8.301, 5.667, 1.127], [5.068, 1.871, 8.231], [6.917, 8.94, 8.662], [1.542, 3.799, 1.665], [8.578, 4.582, 4.397], [0.012, 6.347, 5.815], [0.416, 0.124, 8.625], [6.018, 1.443, 6.679], [0.964, 8.542, 3.802], [4.273, 1.701, 1.137], [1.896, 0.231, 1.595], [2.13, 1.881, 3.235], [6.926, 1.137, 1.212], [6.308, 5.04, 8.75], [8.499, 9.106, 4.056], [3.792, 2.943, 2.249], [5.372, 7.835, 3.468], [1.135, 2.289, 9.164], [4.675, 1.42, 4.078]], "C": [[1.801, 8.83, 8.05], [8.855, 8.065, 2.947], [3.555, 2.452, 3.765], [3.878, 6.413, 6.17], [2.824, 8.831, 5.441], [6.409, 5.979, 5.34], [3.621, 1.613, 8.911], [7.546, 4.096, 8.493], [9.001, 6.062, 4.363], [5.965, 3.33, 1.242], [6.918, 6.155, 6.734], [8.926, 6.993, 0.498], [6.845, 0.862, 4.604], [2.42, 5.18, 2.777], [0.412, 3.328, 4.099], [5.077, 7.051, 2.091], [3.549, 6.283, 9.073], [0.926, 2.809, 2.755], [0.53, 3.634, 0.465], [1.627, 3.555, 6.455], [4.426, 8.579, 7.639], [4.751, 3.941, 5.73], [1.383, 6.973, 6.049], [7.028, 4.555, 4.748], [2.149, 6.462, 8.79], [0.675, 0.953, 0.792], [2.707, 3.115, 7.252], [7.024, 8.843, 1.005], [7.58, 1.941, 2.38], [7.267, 8.769, 5.138], [7.367, 5.769, 2.368], [2.499, 2.378, 8.442], [4.655, 0.052, 3.297], [5.674, 0.241, 7.714], [1.517, 6.119, 2.255], [8.611, 2.404, 6.317], [1.607, 8.064, 5.13], [1.959, 0.343, 3.153], [5.835, 1.747, 5.09], [8.279, 8.753, 7.917], [7.534, 1.858, 7.06], [6.132, 2.178, 0.331], [8.591, 4.342, 0.33], [3.079, 4.257, 1.782], [6.579, 7.388, 4.476], [5.989, 6.192, 7.797], [6.809, 3.204, 2.366], [0.244, 3.405, 6.893], [7.925, 1.333, 3.78], [4.421, 0.239, 1.739], [2.63, 4.943, 4.259], [5.454, 4.643, 0.764], [8.352, 6.1, 7.05], [3.218, 8.709, 1.102]]}}, "structure_relaxed_by_dft": {"cubic_cell_side_angstrom": 9.225, "positions_angstrom": {"B": [[6.053, 3.365, 5.102], [3.936, 5.022, 0.691], [8.815, 2.193, 4.798], [8.462, 7.182, 8.239], [2.574, 6.088, 5.418], [1.131, 6.449, 0.752], [7.401, 0.143, 6.784], [8.647, 4.562, 7.502], [5.941, 5.848, 1.714], [2.877, 9.139, 6.91], [0.626, 6.772, 3.325], [4.243, 3.039, 6.788], [7.01, 4.455, 3.177], [3.788, 7.291, 1.168], [3.966, 7.931, 6.226], [5.63, 8.478, 1.554], [4.979, 5.48, 5.78], [3.226, 9.192, 3.981], [3.222, 9.176, 8.759], [1.737, 7.291, 7.52], [4.513, 6.84, 7.808], [1.597, 3.956, 4.935], [9.147, 1.932, 1.861], [3.645, 3.821, 4.558], [8.343, 8.07, 1.493], [7.789, 6.822, 3.538], [7.16, 2.623, 8.378], [8.277, 5.657, 1.171], [5.127, 1.793, 8.282], [6.913, 8.931, 8.69], [1.531, 3.882, 1.737], [8.603, 4.552, 4.404], [9.222, 6.361, 5.815], [0.447, 0.094, 8.599], [5.973, 1.532, 6.707], [0.961, 8.551, 3.775], [4.174, 1.672, 1.217], [1.917, 0.261, 1.587], [2.098, 1.905, 3.269], [6.934, 1.118, 1.224], [6.353, 5.096, 8.751], [8.405, 9.041, 4.094], [3.765, 2.956, 2.266], [5.373, 7.826, 3.477], [1.205, 2.354, 9.197], [4.63, 1.408, 4.131]], "C": [[1.84, 8.821, 8.015], [8.842, 8.049, 2.974], [3.537, 2.48, 3.785], [3.903, 6.452, 6.129], [2.788, 8.833, 5.429], [6.408, 5.968, 5.327], [3.682, 1.671, 8.943], [7.583, 4.114, 8.52], [9.005, 6.027, 4.358], [5.994, 3.331, 1.222], [6.907, 6.154, 6.734], [8.893, 6.963, 0.515], [6.835, 0.845, 4.641], [2.402, 5.181, 2.756], [0.413, 3.295, 4.111], [5.069, 7.051, 2.06], [3.529, 6.306, 9.032], [0.912, 2.822, 2.746], [0.596, 3.721, 0.472], [1.658, 3.491, 6.409], [4.422, 8.625, 7.58], [4.757, 3.963, 5.679], [1.363, 6.962, 6.059], [7.045, 4.526, 4.752], [2.132, 6.474, 8.763], [0.719, 1.019, 0.764], [2.737, 2.979, 7.161], [7.026, 8.812, 1.03], [7.584, 1.922, 2.396], [7.25, 8.767, 5.194], [7.336, 5.777, 2.402], [2.547, 2.357, 8.426], [4.631, 0.013, 3.314], [5.698, 0.252, 7.712], [1.504, 6.124, 2.238], [8.65, 2.382, 6.338], [1.546, 8.071, 5.109], [1.965, 0.383, 3.161], [5.813, 1.762, 5.085], [8.283, 8.737, 7.949], [7.532, 1.867, 7.077], [6.198, 2.174, 0.306], [8.607, 4.353, 0.379], [3.107, 4.275, 1.779], [6.536, 7.357, 4.495], [6.021, 6.283, 7.819], [6.8, 3.206, 2.35], [0.269, 3.398, 6.878], [7.928, 1.321, 3.803], [4.427, 0.248, 1.775], [2.597, 4.979, 4.246], [5.458, 4.66, 0.724], [8.35, 6.075, 7.046], [3.205, 8.722, 1.091]]}}, "run_times": ["melt and quenches on learned NEPs in LAMMPS, and an anneal on PET-MAD-S 1.6, 6 runs (100 atoms): 6,981 to 7,140 s each on 4 vCPUs (AMD EPYC).", "r²SCAN+rVV10 relaxation in VASP, 6 runs (100 atoms): 348 to 1,006 s each on 16 vCPUs (AMD EPYC, Intel Xeon).", "r²SCAN response to a field in VASP, 3 runs (100 atoms): 931 to 1,084 s each on 16 vCPUs (AMD EPYC).", "r²SCAN+rVV10 force constants in VASP, 3 runs (100 atoms): 456 to 692 s each on 16 vCPUs (AMD EPYC).", "r²SCAN+rVV10 elastic constants in VASP, 6 runs (100 atoms): 624 to 1,023 s each on 16 vCPUs (AMD EPYC).", "HSE06 levels in VASP, 4 runs (100 atoms): 53 to 88 s each on 16 vCPUs (AMD EPYC, Intel Xeon).", "r²SCAN optical spectrum in VASP, 4 runs (100 atoms): 156 to 233 s each on 16 vCPUs (AMD EPYC, Intel Xeon).", "r²SCAN response to a field in VASP, with no result: 1,385 s on 16 vCPUs (Intel Xeon)."]}